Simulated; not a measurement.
{"formula": "Ag3UBr2F6", "space_group": "C2/m", "property": "effective masses", "method": {"name": "r²SCAN+U without spin–orbit coupling or phonons, as the bare bands' conductivity masses, averaged over each edge's carriers at 300 K", "program": "The DFT code and BoltzTraP2 26.3.1", "known_error": "We have no test on magnets or on bands as narrow as its electrons', whose masses depend strongly on the functional and the U, and whose real carriers often hop as small polarons."}, "notes": ["A carrier's mass is the harmonic mean over directions.", "The distance to the next band is the least at one k-point, among the states within 0.1 eV of the edge.", "A density-of-states mass is that of one band with both spins which would hold as many carriers.", "The moments are held in their order, which a real crystal may have lost at 300 K. Another order, even of nearly the same energy, can halve or double a heavy mass.", "Values are capped at 50 mₑ. A heavier mass is only rough, and the interpolation's noise can make it far too light.", "These masses can depend strongly on the U, and with the same U two codes differed by a quarter in one of our tests. Real carriers in such a crystal may hop as small polarons, which are left out.", "In reality an actinide's 5f bands are much changed by spin–orbit coupling and by correlation, which are left out, so the figures for any edge that is made of them are only a rough guide.", "The remaining notes are on the crystal's structure and ground state.", "The ground state's moments on uranium are the spins alone, without the orbital moments that spin–orbit coupling brings. The real moments on uranium, and their order, may be quite different, or they may vanish.", "In our tests on UO₂, CeO₂ and CeF₃, the gap in r²SCAN+U was about 1 to 3 eV too narrow (against the measured gaps in Chen and Kaltsoyannis, J. Phys. Chem. C 126, 11426, 2022; Lukens et al., Chemical Science, 2023; and Itoh et al., Journal of Luminescence, 2009).", "With spin–orbit coupling a gap in r²SCAN+U is usually too narrow, so it needn't be nearer the real one than the gap without.", "r²SCAN+U can choose the wrong magnetic order, or give one to a crystal that really has none."], "caution": "The crystal's structure or ground state is in some doubt; see the notes after the results.", "structure": {"cell": {"a": 14.077, "b": 7.262, "c": 4.798, "beta": 91.45}, "sites": [["Ag", "2a", 0, 0, 0], ["Ag", "4f", 0.25, 0.25, 0.5], ["U", "2d", 0, 0.5, 0.5], ["Br", "4i", 0.1825, 0, 0.1722], ["F", "4i", 0.3775, 0, 0.7319], ["F", "8j", 0.0606, 0.2922, 0.7461]], "relaxed_in": "r²SCAN+U (U = 1 eV on uranium)", "starting_structure": "a calculated one from the Alexandria database"}, "values": {"electron_mass_mₑ": "over 50", "electron_masses_by_direction_mₑ": {"normal to the ab plane": "over 50", "along b": "over 50", "along a": "over 50"}, "electron_density_of_states_mass_mₑ": 37, "effective_density_of_conduction_states_at_300_K_per_cm3": 5.7e+21, "conduction_bottom_at": "Γ", "distance_to_the_next_conduction_band_of_its_spin_eV": 0.0, "distance_to_the_conduction_bottom_of_the_other_spin_eV": 0.06, "hole_mass_mₑ": 1.8, "hole_masses_by_direction_mₑ": {"along b": 1.5, "at 28° from the normal to the ab plane": 1.5, "at 9° from [10−1]": 3.4}, "hole_density_of_states_mass_mₑ": 2.9, "effective_density_of_valence_states_at_300_K_per_cm3": 1.2e+20, "valence_top_at": "Γ", "distance_to_the_next_valence_band_of_its_spin_eV": 0.01, "distance_to_the_valence_top_of_the_other_spin_eV": 0.0}, "ground_state": {"method": "r²SCAN+U", "program": "dft", "energy_above_hull_meV_per_atom": 28, "magnetic_order": "ferromagnetic", "kind_of_order_is_decided_in_this_method": false}, "notes_on_the_results": {"notes": ["Electrons, whose edge lies at Γ: 210 mₑ normal to the ab plane, 500 along b and 810 along a, with a harmonic mean of 370. Their density-of-states mass, that of one band with both spins which would hold as many carriers as all their valleys do, is 37.3 mₑ. At the edge's own wavevector, the next band of its spin lies 0.02 eV higher. Among the states within 0.1 eV of the edge, that vertical distance falls to zero. The other spin's edge lies about 0.06 eV higher.", "The remaining notes are on the crystal's structure and ground state.", "The magnetic order is undecided, since the lowest states are too close to rank with confidence."]}, "run_times": {"this_property": ["r²SCAN+U single point with band energies, 5 runs (12 atoms, 150 k-points, spin-polarised): from 36 s (bands at 66 k-points) to 1.9 min (bands at 295 k-points) on 16 vCPUs (Intel Xeon), summing to 6.8 min.", "BoltzTraP2, band interpolation and Boltzmann transport (12 atoms, 15 bands, 586 irreducible k-points): 9 s on 4 vCPUs (AMD EPYC).", "Together these used 1.8 vCPU-hours."]}}